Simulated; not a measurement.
{"formula": "Na2Cu2PoO6", "space_group": "C2/m", "property": "relaxed structure and formation energy", "method": {"name": "r²SCAN+U (U = 3 eV on Cu)", "program": "our DFT code", "known_error": "On oxides, oxysalts and halides of mono- and divalent Cu in our tests, each left out of the fit of its elements' energies, it missed measured formation enthalpies by 0.02 eV per atom on average."}, "notes": ["A learned potential took the relaxation's first steps, and DFT finished it. No distortion of lower symmetry was looked for, except any that an order of spins or orbitals brings, so the crystal may be unstable against one.", "The values with spin–orbit coupling rest on a further run, with no atom moved and the spins started along c. All the others leave it out. In our tests on six compounds, our DFT code and VASP differed by 0.01 eV per atom on average in the coupling's effect on the formation energy.", "The hull is built from a list of measured and predicted phases of these elements, in the same method. Most of those were relaxed by a learned potential and then loosely by DFT, which in a few left the potential's cell as it was.", "The energies of the metals with a U, and of O₂, F₂ and Cl₂, each have a shift that is fitted to measured formation enthalpies.", "The density takes Po's mass number as 209.", "A label such as O1 counts that element's sites, in the structure's order.", "Our list of phases has no other structure of this formula, so none was compared.", "Nearly all the compounds of Po from which the hull is built are copies of like elements' compounds, so a missing competing phase is likelier than usual.", "Polonium has no stable isotope, so this crystal is radioactive.", "Its gap is called direct or indirect in the zone of the magnetic cell, which is twice as large as the crystal's primitive cell and folds its bands.", "In our tests on ten oxides and oxychlorides of divalent Cu, the gap in r²SCAN with a U missed measured ones by 0.4 eV on average, and was from 1.0 too narrow to 0.4 too wide.", "r²SCAN+U can choose the wrong magnetic order, or give one to a crystal that really has none."], "caution": "Some of these results are doubtful; see the notes after them.", "values": {"formation_energy_eV_per_atom": -1.171, "energy_above_hull_meV_per_atom": 10, "band_gap_eV": 1.4, "gap_is_direct": false, "least_direct_gap_eV": 1.54, "density_g_per_cm3": 5.55, "volume_Å3_per_atom": 13.01, "magnetic_order": "antiferromagnetic", "kind_of_order_is_decided_in_this_method": true, "net_moment_μB_per_formula_unit": 0.0, "formation_energy_with_spin_orbit_eV_per_atom": -1.106, "band_gap_with_spin_orbit_eV": 1.43, "dimensions_of_bonding": 3, "is_polar": false, "nearest_neighbours_Å": {"Cu–O": 1.97, "Po–O": 2.03, "Na–O": 2.28}, "neighbours": {"Na": "6 O (2 at 2.28, 2 at 2.39 and 2 at 2.55 Å)", "Cu": "6 O (2 at 1.97, 2 at 1.99 and 2 at 2.67 Å)", "Po": "6 O (4 at 2.03 and 2 at 2.12 Å) [PoO₆ octahedron, angles 82 to 98°]", "O1": "2 Cu at 1.99 Å, 1 Po at 2.12 Å and 2 Na at 2.55 Å", "O2": "2 Cu at 1.97 and 2.67 Å, 1 Po at 2.03 Å and 2 Na at 2.28 and 2.39 Å"}, "shortest_distances_of_other_pairs_Å": {"Cu–Cu": 2.88, "Cu–Po": 2.98, "Na–Na": 3.17, "Na–Cu": 3.23, "Na–Po": 3.43}, "lowest_mixture_of_other_formulas": [{"formula": "Na4CuPoO6", "space_group": "C2/c", "share_of_atoms": 0.545, "formation_energy_eV_per_atom": -1.461, "structure_is_by_analogy": true}, {"formula": "CuO", "space_group": "C2/c", "share_of_atoms": 0.273, "formation_energy_eV_per_atom": -0.813, "structure_is_from": "the Materials Project"}, {"formula": "PoO2", "space_group": "Pbca", "share_of_atoms": 0.136, "formation_energy_eV_per_atom": -1.189, "structure_is_by_analogy": true}, {"formula": "O2", "share_of_atoms": 0.045}], "energy_above_that_mixture_meV_per_atom": 10}, "structure": {"cell": {"a": 5.908, "b": 8.83, "c": 6.031, "beta": 114.55}, "sites": [["Na", "4g", 0, 0.185, 0], ["Cu", "4h", 0, 0.3372, 0.5], ["Po", "2c", 0, 0, 0.5], ["O", "4i", 0.2547, 0, 0.3358], ["O", "8j", 0.1902, 0.1735, 0.72]], "relaxed_in": "r²SCAN+U (U = 3 eV on Cu)", "before_relaxation": {"source": "a guess, made by putting other elements into another crystal's structure, with its cell estimated from like compounds, by learned potentials and a fit to DFT's volumes", "space_group": "C2/m", "cell": {"a": 5.889, "b": 8.923, "c": 6.015, "beta": 114.78}, "sites": [["Na", "4g", 0, 0.1863, 0], ["Cu", "4h", 0, 0.3358, 0.5], ["Po", "2c", 0, 0, 0.5], ["O", "4i", 0.264, 0, 0.34], ["O", "8j", 0.1857, 0.1785, 0.7201]]}}, "notes_on_the_results": {"notes": ["Through its 6 O, Na shares edges with 3 Na, 4 Cu and 2 Po, and corners with 4 Cu and 2 Po. Through its 6 O, Cu shares edges with 4 Na, 3 Cu and 3 Po, and corners with 4 Na. Through its 6 O, Po shares edges with 4 Na and 6 Cu, and corners with 4 Na.", "The formation energy is relative to bcc Na, Cu's fitted energy, simple cubic Po and O₂'s fitted energy.", "The PoO₂ in the mixture lies 73 meV per atom below a measured form, which is in space group Fm-3m (COD 1534201).", "The relaxed crystal is itself among the listed phases, one built by analogy with a form of Na₂Cu₂TeO₆.", "Occupations of the d shells' natural orbitals, out of 1 for each spin, with U = 3 eV on Cu: Cu, majority 1.00 × 2, 0.99 × 3 and minority 1.00 × 2, 0.99 × 2, 0.36.", "The electrons with a U may settle in several states, and this is the lowest that a search found in this cell."]}, "run_times": {"relaxation_and_ground_state": ["The learned potential PET-MAD, first guess at the structure, which DFT may not use (11 atoms): 12 s on 4 vCPUs (AMD EPYC).", "Our DFT code, r²SCAN+U single point, 16 runs: from 7 s (11 atoms, 45 k-points, light settings) to 61 s (22 atoms, 18 k-points, spin-polarised, light settings) on 4 vCPUs (Intel Xeon), summing to 7.9 min.", "Our DFT code, r²SCAN+U single point, 8 runs (spin-polarised): from 12 s (22 atoms, 24 k-points, light settings) to 2.2 min (22 atoms, 180 k-points) on 16 vCPUs, summing to 6.5 min.", "Our DFT code, r²SCAN+U search for the lowest filling of the orbitals, 2 runs (spin-polarised, light settings): 42 s (22 atoms, 12 k-points) and 48 s (11 atoms, 3×3×3 k-mesh) on 4 vCPUs (Intel Xeon).", "Our DFT code, r²SCAN+U relaxation (11 atoms, 150 k-points, spin-polarised, 9 steps): 2.4 min on 16 vCPUs (Intel Xeon).", "Our DFT code, r²SCAN+U single point with band energies, 4 runs (22 atoms, spin-polarised): from 32 s (24 k-points, bands at 15 k-points) to 2.5 min (180 k-points, bands at 129 k-points) on 16 vCPUs (Intel Xeon), summing to 7.4 min.", "Our DFT code, r²SCAN+U+SOC single point with band energies (22 atoms, 24 k-points, bands at 15 k-points): 2.6 min on 16 vCPUs (Intel Xeon).", "Together these used 5.7 vCPU-hours."]}}